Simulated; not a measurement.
{"formula": "Os2Si3", "space_group": "Pbcn", "property": "cell", "units": {"volume": "Å³ per atom", "a": "Å", "b": "Å", "c": "Å"}, "notes": ["A calculated cell leaves out zero-point and thermal expansion, unless its method names them.", "The starting structure is a calculated one from the Materials Project, with 40 atoms in the primitive cell.", "A method without structure_from relaxed the crystal itself. Its time sums all of its runs on this crystal, with any search of magnetic orders. A method with structure_from starts from that ground state, whose runs its time leaves out, and so does one with relaxed_again_from, which then relaxes the crystal by its own method. Runs on elements and free atoms, which many crystals share, are mostly left out too. Machines differ, so like runs' times can differ severalfold. K-points are counted before symmetry."], "calculated": {"learned potentials": [{"method": "MACE-MPA-0 (a learned potential that was trained on PBE), at its own relaxed structure and not DFT's", "program": "UPET 0.3.1; MACE 0.3.16; ASE 3.30", "calculation": "a look by learned potentials", "values": {"volume": 14.06}, "vCPU_hours": 0.31, "longest_run": "The learned potentials MACE-MPA-0, PET-MAD, PET-OMat and PET-OMATPES, relaxation in each (40 atoms): 51 s on 4 vCPUs (AMD EPYC)", "time_is_shared_with": ["PET-MAD", "PET-OMATPES", "PET-OMat"]}, {"method": "PET-MAD (a learned potential that was trained on r²SCAN), at its own relaxed structure and not DFT's", "program": "UPET 0.3.1; MACE 0.3.16; ASE 3.30", "calculation": "a look by learned potentials", "values": {"volume": 14.07}, "vCPU_hours": 0.31, "longest_run": "The learned potentials MACE-MPA-0, PET-MAD, PET-OMat and PET-OMATPES, relaxation in each (40 atoms): 51 s on 4 vCPUs (AMD EPYC)", "time_is_shared_with": ["PET-OMATPES", "PET-OMat", "MACE-MPA-0"]}, {"method": "PET-OMat (a learned potential that was trained on PBE), at its own relaxed structure and not DFT's", "program": "UPET 0.3.1; MACE 0.3.16; ASE 3.30", "calculation": "a look by learned potentials", "values": {"volume": 14.28}, "vCPU_hours": 0.31, "longest_run": "The learned potentials MACE-MPA-0, PET-MAD, PET-OMat and PET-OMATPES, relaxation in each (40 atoms): 51 s on 4 vCPUs (AMD EPYC)", "time_is_shared_with": ["PET-MAD", "PET-OMATPES", "MACE-MPA-0"]}, {"method": "PET-OMATPES (a learned potential that was trained on r²SCAN), at its own relaxed structure and not DFT's", "program": "UPET 0.3.1; MACE 0.3.16; ASE 3.30", "calculation": "a look by learned potentials", "values": {"volume": 14.09}, "vCPU_hours": 0.31, "longest_run": "The learned potentials MACE-MPA-0, PET-MAD, PET-OMat and PET-OMATPES, relaxation in each (40 atoms): 51 s on 4 vCPUs (AMD EPYC)", "time_is_shared_with": ["PET-MAD", "PET-OMat", "MACE-MPA-0"]}], "the local density approximation": [{"method": "LDA", "program": "our DFT code", "values": {"volume": 13.7, "a": 11.078, "b": 8.917, "c": 5.548}, "vCPU_hours": 0.54, "longest_run": "Our DFT code, LDA single point (40 atoms, 16 k-points, spin-polarised): 94 s on 4 vCPUs (Intel Xeon)"}], "GGAs": [{"method": "AM05", "program": "VASP 6.6.1", "values": {"volume": 13.81, "a": 11.099, "b": 8.954, "c": 5.56}}, {"method": "BLYP", "program": "our DFT code", "values": {"volume": 14.91, "a": 11.448, "b": 9.111, "c": 5.718}, "vCPU_hours": 0.53, "longest_run": "Our DFT code, BLYP single point (40 atoms, 16 k-points, spin-polarised): 1.8 min on 4 vCPUs (Intel Xeon)"}, {"method": "PBE", "program": "VASP 6.6.1", "values": {"volume": 14.25, "a": 11.234, "b": 9.024, "c": 5.622}}, {"method": "PBE", "program": "our DFT code", "values": {"volume": 14.25, "a": 11.234, "b": 9.024, "c": 5.621}, "vCPU_hours": 0.63, "longest_run": "Our DFT code, PBE single point (40 atoms, 16 k-points, spin-polarised): 1.7 min on 4 vCPUs (Intel Xeon)"}, {"method": "PBEsol", "program": "our DFT code", "values": {"volume": 13.91, "a": 11.133, "b": 8.965, "c": 5.574}, "vCPU_hours": 0.54, "longest_run": "Our DFT code, PBEsol single point (40 atoms, 16 k-points, spin-polarised): 1.7 min on 4 vCPUs (Intel Xeon)"}, {"method": "PBEsol", "program": "VASP 6.6.1", "values": {"volume": 13.92, "a": 11.136, "b": 8.967, "c": 5.576}}, {"method": "revPBE", "program": "our DFT code", "values": {"volume": 14.37, "a": 11.269, "b": 9.048, "c": 5.638}, "vCPU_hours": 0.52, "longest_run": "Our DFT code, revPBE single point (40 atoms, 16 k-points, spin-polarised): 1.7 min on 4 vCPUs (Intel Xeon)"}, {"method": "RPBE", "program": "our DFT code", "values": {"volume": 14.42, "a": 11.281, "b": 9.056, "c": 5.644}, "vCPU_hours": 0.49, "longest_run": "Our DFT code, RPBE single point (40 atoms, 16 k-points, spin-polarised): 1.7 min on 4 vCPUs (Intel Xeon)"}], "GGAs with dispersion forces": [{"method": "BEEF-vdW", "program": "VASP 6.6.1", "values": {"volume": 14.23, "a": 11.226, "b": 9.022, "c": 5.62}}, {"method": "optB86b-vdW", "program": "VASP 6.6.1", "values": {"volume": 14.16, "a": 11.209, "b": 9.006, "c": 5.612}}, {"method": "optB88-vdW", "program": "VASP 6.6.1", "values": {"volume": 14.4, "a": 11.288, "b": 9.036, "c": 5.647}}, {"method": "PBE+D3", "program": "our DFT code", "values": {"volume": 13.88, "a": 11.121, "b": 8.962, "c": 5.571}, "vCPU_hours": 0.69, "longest_run": "Our DFT code, PBE+D3 single point (40 atoms, 16 k-points, spin-polarised): 1.7 min on 4 vCPUs (Intel Xeon)"}, {"method": "rev-vdW-DF2", "program": "VASP 6.6.1", "values": {"volume": 14.18, "a": 11.214, "b": 9.007, "c": 5.614}}, {"method": "revPBE+D3", "program": "our DFT code", "values": {"volume": 13.68, "a": 11.053, "b": 8.932, "c": 5.543}, "vCPU_hours": 0.51, "longest_run": "Our DFT code, revPBE+D3 single point (40 atoms, 16 k-points, spin-polarised): 95 s on 4 vCPUs (Intel Xeon)"}, {"method": "rVV10", "program": "VASP 6.6.1", "values": {"volume": 14.6, "a": 11.337, "b": 9.09, "c": 5.669}}, {"method": "vdW-DF-cx", "program": "VASP 6.6.1", "values": {"volume": 14.04, "a": 11.17, "b": 8.988, "c": 5.594}}, {"method": "vdW-DF2", "program": "VASP 6.6.1", "values": {"volume": 15.29, "a": 11.547, "b": 9.185, "c": 5.765}}, {"method": "vdW-DF3-opt2", "program": "VASP 6.6.1", "values": {"volume": 14.14, "a": 11.204, "b": 9.001, "c": 5.61}}], "meta-GGAs": [{"method": "LAK", "program": "VASP 6.6.1", "values": {"volume": 14.1, "a": 11.223, "b": 8.964, "c": 5.608}}, {"method": "MS2", "program": "VASP 6.6.1", "values": {"volume": 13.89, "a": 11.122, "b": 8.965, "c": 5.571}}, {"method": "OFR2", "program": "VASP 6.6.1", "values": {"volume": 13.98, "a": 11.174, "b": 8.958, "c": 5.587}}, {"method": "revTPSS", "program": "VASP 6.6.1", "values": {"volume": 13.84, "a": 11.098, "b": 8.97, "c": 5.562}}, {"method": "r²SCAN", "program": "our DFT code", "values": {"volume": 14.02, "a": 11.188, "b": 8.963, "c": 5.591}, "vCPU_hours": 0.74, "longest_run": "Our DFT code, r²SCAN single point (40 atoms, 16 k-points, spin-polarised): 2.0 min on 4 vCPUs (Intel Xeon)"}, {"method": "r²SCAN", "program": "VASP 6.6.1", "values": {"volume": 14.01, "a": 11.188, "b": 8.961, "c": 5.591}}, {"method": "r²SCAN", "program": "ABINIT 10.8.3", "values": {"volume": 14.03, "a": 11.193, "b": 8.964, "c": 5.594}}, {"method": "r²SCAN+D3", "program": "our DFT code", "values": {"volume": 13.85, "a": 11.139, "b": 8.934, "c": 5.569}, "vCPU_hours": 0.85, "longest_run": "Our DFT code, r²SCAN+D3 single point (40 atoms, 16 k-points, spin-polarised): 2.0 min on 4 vCPUs (Intel Xeon)"}, {"method": "r²SCAN+D4", "program": "our DFT code", "values": {"volume": 13.91, "a": 11.157, "b": 8.944, "c": 5.577}, "vCPU_hours": 0.75, "longest_run": "Our DFT code, r²SCAN+D4 single point (40 atoms, 16 k-points, spin-polarised): 2.0 min on 4 vCPUs (Intel Xeon)"}, {"method": "r²SCAN+rVV10", "program": "our DFT code", "values": {"volume": 13.94, "a": 11.164, "b": 8.952, "c": 5.581}, "vCPU_hours": 0.69, "longest_run": "Our DFT code, r²SCAN+rVV10 single point with band energies (40 atoms, 54 k-points, bands at 69 k-points): 41 s on 16 vCPUs (AMD EPYC)"}, {"method": "r²SCAN-L", "program": "VASP 6.6.1", "values": {"volume": 14.2, "a": 11.242, "b": 8.993, "c": 5.618}}, {"method": "SCAN", "program": "VASP 6.6.1", "values": {"volume": 13.79, "a": 11.12, "b": 8.909, "c": 5.566}}], "hybrid functionals": [{"method": "B3LYP", "program": "our DFT code", "values": {"volume": 14.4, "a": 11.306, "b": 9.014, "c": 5.651}, "vCPU_hours": 4.0, "longest_run": "Our DFT code, B3LYP single point (40 atoms, 8 k-points, spin-polarised): 5.4 min on 16 vCPUs (AMD EPYC)"}, {"method": "HSE06", "program": "our DFT code", "values": {"volume": 13.85, "a": 11.129, "b": 8.937, "c": 5.569}, "vCPU_hours": 4.4, "longest_run": "Our DFT code, HSE06 single point (40 atoms, 8 k-points, spin-polarised): 4.7 min on 16 vCPUs (AMD EPYC)"}, {"method": "HSE06", "program": "VASP 6.6.1", "values": {"volume": 13.81, "a": 11.116, "b": 8.931, "c": 5.563}}, {"method": "HSE06+D3", "program": "our DFT code", "values": {"volume": 13.42, "a": 10.994, "b": 8.863, "c": 5.509}, "vCPU_hours": 5.1, "longest_run": "Our DFT code, HSE06+D3 single point (40 atoms, 18 k-points, spin-polarised): 3.9 min on 32 vCPUs (AMD EPYC)"}, {"method": "HSEsol", "program": "our DFT code", "values": {"volume": 13.65, "a": 11.072, "b": 8.901, "c": 5.542}, "vCPU_hours": 8.1, "longest_run": "Our DFT code, HSEsol relaxation (40 atoms, 8 k-points, 7 steps): 10 min on 16 vCPUs (AMD EPYC)"}, {"method": "PBE0", "program": "our DFT code", "values": {"volume": 13.84, "a": 11.127, "b": 8.936, "c": 5.568}, "vCPU_hours": 4.6, "longest_run": "Our DFT code, PBE0 single point (40 atoms, 8 k-points, spin-polarised): 6.6 min on 16 vCPUs (AMD EPYC)"}, {"method": "r²SCAN0", "program": "our DFT code", "values": {"volume": 13.71, "a": 11.101, "b": 8.898, "c": 5.552}, "vCPU_hours": 4.0, "longest_run": "Our DFT code, r²SCAN0 single point (40 atoms, 8 k-points, spin-polarised): 4.9 min on 16 vCPUs (AMD EPYC)"}, {"method": "r²SCANh", "program": "our DFT code", "values": {"volume": 13.89, "a": 11.153, "b": 8.935, "c": 5.575}, "vCPU_hours": 5.2, "longest_run": "Our DFT code, r²SCANh single point (40 atoms, 8 k-points, spin-polarised): 8.6 min on 16 vCPUs (AMD EPYC)"}]}}